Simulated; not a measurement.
{"formula": "Li2GeO3", "space_group": "Cmc2_1", "property": "the elastic constants, and the bulk, shear and Young's moduli", "method": {"name": "small strains, starting from the crystal as relaxed in r²SCAN", "program": "our DFT code", "run_in": "r²SCAN", "as_run": ["Our DFT code strained the relaxed crystal, in r²SCAN."], "in_general": "The cell is strained slightly along each independent direction, its atoms are relaxed, and the elastic constants are read from the stresses, in the ground state's own method and magnetic order. The moduli are Hill's means for a dense polycrystal at 0 K. They say how a perfect crystal gives at first, and nothing of when it yields or breaks. Our DFT code, VASP or ABINIT gives the forces and stresses, and our own scripts fit the constants to them. Outside our DFT code they also relax the atoms, and they correct VASP's stress for its cutoff."}, "notes": ["Our DFT code strained the relaxed crystal, in r²SCAN."], "structure": {"cell": {"a": 9.583, "b": 5.449, "c": 4.852}, "sites": [["Li", "8b", 0.1755, 0.158, 0], ["Ge", "4a", 0, 0.3209, 0.4912], ["O", "4a", 0, 0.3654, 0.862], ["O", "8b", 0.1532, 0.1814, 0.3973]], "relaxed_in": "r²SCAN", "starting_structure": "a measured one from the Crystallography Open Database"}, "values": {"bulk_modulus_in_GPa": 76, "shear_modulus_in_GPa": 45, "Young's_modulus_in_GPa": 112}, "notes_on_the_results": {"notes": ["Elastic constants in GPa (atoms relaxed under strains of about 1%, x along a and y in the plane of a and b): C₁₁ = 135, C₁₂ = 46.7, C₁₃ = 48.8, C₂₂ = 124, C₂₃ = 45.7, C₃₃ = 140, C₄₄ = 56.0, C₅₅ = 46.5, C₆₆ = 37.9.", "A polycrystal, by Hill's mean: bulk modulus 75.6 GPa, shear modulus 44.9 GPa, Young's modulus 112 GPa, Poisson's ratio 0.25."]}, "run_times": {"this_calculation": ["Our DFT code, r²SCAN relaxation in a fixed cell for the elastic constants, 6 runs (12 atoms, 144 k-points): from 15 s (5 steps) to 47 s (6 steps) on 16 vCPUs (Intel Xeon), summing to 2.9 min.", "Our DFT code, r²SCAN relaxation in a fixed cell for the elastic constants (12 atoms, 144 k-points, 2 steps): 56 s on 4 vCPUs (Intel Xeon).", "Together these used 50 vCPU-minutes."]}}